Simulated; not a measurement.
{"formula": "Pb2CuO2Cl2", "space_group": "I4/mmm", "property": "band gap", "method": {"name": "HSE06, without phonons or spin–orbit coupling, but for the values that name the coupling", "program": "dft", "known_error": "In our tests on nine magnetic oxides of copper, HSE06's gap was always wider than the measured one, by 1.4 eV on average."}, "notes": ["Whether the gap is direct is judged in the zone of the magnetic cell, which is twice as large as the crystal's primitive cell and folds its bands.", "Excitations within a partly filled d shell can absorb light far below this gap.", "That is with the moments along c, and is only an estimate, since a magnet's band edges may be other states in the two methods.", "The remaining notes are on the crystal's structure and ground state.", "r²SCAN binds monovalent Cu in oxides too weakly against divalent Cu and the metal, by about 0.1 eV for each Cu atom in our test against measurement. So it makes Cu₂O unstable against CuO and Cu, though the real one is stable.", "r²SCAN+rVV10 can choose the wrong magnetic order, or give one to a crystal that really has none."], "structure": {"cell": {"a": 3.964, "c": 15.933}, "sites": [["Pb", "4e", 0, 0, 0.3929], ["Cu", "2a", 0, 0, 0], ["O", "4c", 0, 0.5, 0], ["Cl", "4e", 0, 0, 0.1802]], "relaxed_in": "r²SCAN+rVV10", "starting_structure": "a calculated one from the Materials Project"}, "values": {"band_gap_eV": 2.71, "gap_type": "direct", "least_direct_gap_eV": 2.71, "band_gap_with_spin_orbit_eV": 2.72, "sizes_of_the_largest_moments_within_atomic_spheres_μB": {"Cu": 0.69}}, "ground_state": {"method": "r²SCAN+rVV10", "program": "dft", "energy_above_hull_meV_per_atom": 37, "band_gap_eV": 0.8, "band_gap_with_spin_orbit_eV": 0.81, "magnetic_order": "antiferromagnetic"}, "notes_on_the_results": {"notes": ["The gap with spin–orbit coupling is HSE06's, plus the 0.01 eV that the coupling adds to the gap in r²SCAN+rVV10 on this structure."]}, "run_times": {"this_property": ["HSE06 single point with band energies (14 atoms, 36 k-points, bands at 4 k-points, spin-polarised): 28 s on 16 vCPUs (Intel Xeon)."]}}